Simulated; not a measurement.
{"formula": "Ca2NBr", "space_group": "R-3m", "property": "lattice thermal conductivity", "of": {"temperature_K": 600}, "method": {"name": "the phonons' Boltzmann equation with three-phonon, four-phonon and isotope scattering, and wave-like tunnelling between branches, on forces from r²SCAN", "program": "The DFT code, phono3py 4.13 and FourPhonon 1.3, with our own scripts for the force constants", "known_error": "In our test of r²SCAN near 300 K on 7 crystals with such strongly damped phonons, it was typically a factor of 1.4 from the measured value, and mostly too low."}, "notes": ["The crystal is taken as perfectly ordered, and any mixing of its elements on one kind of site, as in a solid solution, would usually lower the conductivity, and greatly if their masses differ widely.", "The conductivity is a mean over directions, for the perfect lattice as it is at 0 K, whether or not that survives to this temperature.", "The force constants were fitted to the forces in 108 randomly displaced supercells, with Born charges found by perturbation theory with r²SCAN.", "The strongest bonds set the cubic forces' share, which says little of a loosely held atom.", "The carriers' medians are weighted by the heat that each mode carries, and that of the free path needn't be the product of the other two. These medians follow whichever modes still carry the heat, so more scattering can raise them.", "Branches are counted from the lowest at each wavevector.", "The phonons' mesh has 3,969 wavevectors, and a listed mode's share of the heat is that of all its equivalent wavevectors together. The modes nearest Γ also stand for the longer waves that the mesh misses, so their shares, and those of the lowest frequencies, depend on the mesh.", "Tunnelling between branches is in the conductivity, and is left out of the shares of the heat and of the medians.", "The grains' walls are taken to scatter every phonon. The values by axis within one grain have the bulk crystal's tunnelling.", "Wavevectors q are in the reciprocal axes of the conventional cell.", "The remaining notes are on the crystal's structure and ground state.", "The gap in r²SCAN is typically 20 to 30% too narrow, by our tests."], "caution": "Some of these results are doubtful; see the notes after them.", "structure": {"cell": {"a": 3.701, "c": 20.581}, "sites": [["Ca", "6c", 0, 0, 0.2744], ["N", "3a", 0, 0, 0], ["Br", "3b", 0, 0, 0.5]], "relaxed_in": "r²SCAN", "starting_structure": "a calculated one from the Materials Project"}, "values": {"conductivity_W_per_m_K": 2.6, "conductivity_by_axis_W_per_m_K": {"a": 3.1, "b": 3.1, "c": 1.7}, "isotopically_pure_conductivity_W_per_m_K": 2.6, "conductivity_in_100_nm_grains_W_per_m_K": 2.2, "conductivity_by_axis_within_one_100_nm_grain_W_per_m_K": {"a": 2.7, "b": 2.7, "c": 1.3}, "frequency_below_which_heat_is_carried_in_100_nm_grains_cm-1": {"50%": 97, "90%": 275}, "percent_of_heat_by_the_lowest_three_branches_in_100_nm_grains": 59, "lattice_thermal_diffusivity_mm2_per_s": 1.3, "isochoric_heat_capacity_MJ_per_m3_K": 1.98, "heat_carriers": {"median_free_path_nm": 5.7, "median_speed_km_per_s": 2.9, "median_lifetime_ps": 2.5, "percent_of_heat_capacity_that_carries_half_the_heat": 3.2}, "frequency_below_which_heat_is_carried_cm-1": {"50%": 84, "90%": 235}, "percent_of_heat_by_frequency_cm-1": {"0 to 50": 30, "50 to 100": 29, "100 to 150": 17, "150 to 200": 9, "200 to 250": 6, "250 to 300": 2, "300 to 350": 2, "over 350": 5}, "percent_of_heat_by_branch": {"1": 19, "2": 23, "3": 24, "4": 6, "5": 7, "6": 5, "7 to 12": 17}, "modes_that_carry_the_most_heat": [{"branch": 3, "at": "q = (1/21, 0, 0)", "equivalent_wavevectors": 6, "frequency_cm-1": 29, "speed_km_per_s": 5.8, "lifetime_ps": 21, "percent_of_heat": 4.0}, {"branch": 3, "at": "q = (0, 0, 1/3)", "equivalent_wavevectors": 2, "frequency_cm-1": 30, "speed_km_per_s": 5.5, "lifetime_ps": 36, "percent_of_heat": 2.5}, {"branch": 2, "at": "q = (0, 1/21, 1/3)", "equivalent_wavevectors": 6, "frequency_cm-1": 26, "speed_km_per_s": 3.5, "lifetime_ps": 36, "percent_of_heat": 2.3}, {"branch": 2, "at": "q = (1/21, 0, 1/3)", "equivalent_wavevectors": 6, "frequency_cm-1": 25, "speed_km_per_s": 3.4, "lifetime_ps": 34, "percent_of_heat": 2.2}, {"branch": 2, "at": "q = (1/21, 0, 0)", "equivalent_wavevectors": 6, "frequency_cm-1": 18, "speed_km_per_s": 3.5, "lifetime_ps": 30, "percent_of_heat": 2.0}, {"branch": 3, "at": "q = (0, 1/21, 1/3)", "equivalent_wavevectors": 6, "frequency_cm-1": 39, "speed_km_per_s": 5.1, "lifetime_ps": 12, "percent_of_heat": 1.6}, {"branch": 1, "at": "q = (1/21, 0, 1/3)", "equivalent_wavevectors": 6, "frequency_cm-1": 23, "speed_km_per_s": 3.0, "lifetime_ps": 26, "percent_of_heat": 1.3}, {"branch": 1, "at": "q = (1/21, 1/21, 1/3)", "equivalent_wavevectors": 12, "frequency_cm-1": 33, "speed_km_per_s": 3.3, "lifetime_ps": 11, "percent_of_heat": 1.0}], "heat_capacity_weighted_anharmonic_linewidth_percent_of_frequency": 5.8, "cubic_forces_at_classical_thermal_displacements_percent_of_harmonic": 22, "four_phonon_percent_of_heat_carrying_phonons_scattering": 15, "tunnelling_percent_of_conductivity": 9}, "ground_state": {"method": "r²SCAN", "program": "dft", "energy_above_hull_meV_per_atom": 0, "magnetic_order": "none"}, "notes_on_the_results": {"notes": ["The conductivity would be 18% higher without four-phonon scattering, and 3% lower in the relaxation-time approximation.", "Our own correction for the longest sound waves, which phono3py's mesh samples poorly, gives 7% of the conductivity.", "Tunnelling isn't calculated again for the mean values without four-phonon scattering, with one isotope of each element and in grains, but is held at 0.23 W/(m K).", "By the fitted force constants, the lowest optical mode at Γ is 98 cm⁻¹, moving the atoms mostly perpendicular to c, with 54% of its kinetic energy on Br and 40% on Ca; and the lowest mode of the waves that double the cell, at q = (0, 0, 3/2), is 67 cm⁻¹, moving the atoms mostly perpendicular to c, with 86% of its kinetic energy on Ca and 14% on N.", "At 600 K its phonons are strongly damped. Heat then also shifts their frequencies, which is left out, and can change the value by a third or more.", "A separate calculation of its harmonic spectrum, by frozen waves, found no imaginary mode at its own wavevectors."]}, "run_times": {"this_property": ["Drawing of randomly displaced supercells: 1 s on 4 vCPUs (AMD EPYC).", "r²SCAN single point, 110 runs: from 7 s (16 atoms, 2×2×2 k-mesh) to 31 s (32 atoms, 12 k-points) on 4 vCPUs (AMD EPYC), summing to 26 min.", "r²SCAN single point, 2 runs (32 atoms, 18 k-points): 11 to 14 s each on 16 vCPUs (AMD EPYC).", "r²SCAN DFPT permittivity and Born charges with their ground state (4 atoms, 242 k-points, further k-points of its own for the field's response): 19 s on 4 vCPUs (AMD EPYC).", "phono3py and FourPhonon, phonon Boltzmann transport with three-phonon scattering and randomly sampled four-phonon processes, after a fit of force constants to given forces (4 atoms, 3,969 three-phonon q-points): 3.4 min on 16 vCPUs (Intel Xeon).", "Together these used 2.8 vCPU-hours."]}}